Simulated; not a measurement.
{"formula": "Hg2SnGeAs4", "space_group": "I-4", "property": "plasma frequency and Fermi velocity", "method": {"name": "r²SCAN+rVV10", "program": "The DFT code and BoltzTraP2 26.3.1", "known_error": "In our tests on 28 metals, its plasma frequencies missed the measured ones by 13% in the median and were mostly too high, most of all in the magnets Fe and FeSn, at 1.7 and 2.6 times the measured."}, "caution": "Some of these results are doubtful; see the notes after them.", "values": {"plasma_frequency_eV": null, "rms_fermi_velocity_1e5_m_per_s": null, "resistivity_times_mean_free_path_1e-16_ohm_m2": null}, "structure": {"cell": {"a": 6.029, "c": 11.682}, "sites": [["Hg", "2a", 0, 0, 0], ["Hg", "2c", 0, 0.5, 0.25], ["Sn", "2b", 0, 0, 0.5], ["Ge", "2d", 0, 0.5, 0.75], ["As", "8g", 0.2351, 0.2639, 0.6306]], "relaxed_in": "r²SCAN+rVV10", "starting_structure": "a calculated one from the Open Quantum Materials Database"}, "ground_state": {"method": "r²SCAN+rVV10", "program": "dft", "energy_above_hull_meV_per_atom": 38, "magnetic_order": "none"}, "notes_on_the_results": {"notes": ["BoltzTraP2 interpolated the bands from 8466 irreducible k-points. The sums over the Fermi surface are at 300 K, without spin–orbit coupling. The plasma frequency is Drude's, unscreened. All electrons are taken to have one mean free path λ, which isn't calculated. Correlations that make electrons heavier are left out. The figures below failed a check, so they are only a guide, and aren't given as values.", "The plasma frequency is 0.20 eV in the ab plane and 0.24 along c, with a root mean square of 0.21. The root-mean-square velocity is 3.60 × 10⁵ m/s.", "The resistivity times λ is 5300 × 10⁻¹⁶ Ω m² in the ab plane and 3500 along c, with a harmonic mean of 4500. A product of over 999 isn't given as a value, since it is only rough, and the k-mesh's noise can make it far too low.", "With under 0.02 states per eV and atom at the Fermi level the sums are unsure, since the k-meshes may miss or misjudge such small pockets of carriers. The valence and conduction bands overlap by next to nothing, if at all, so the number of carriers depends strongly on the temperature.", "These figures aren't settled: between the two densest k-meshes that were used, the lowest, the middle and the highest plasma frequency differ by 0.02, 0.02 and 0.03 eV, and their root mean square by 10%.", "A plasma frequency under 0.2 eV may be mostly the k-mesh's noise.", "The remaining notes are on the crystal's structure and ground state.", "The ground state's bands, in r²SCAN+rVV10, touch or overlap only slightly, and that functional can close a real gap."]}, "run_times": {"this_property": ["r²SCAN+rVV10 single point with band energies, 13 runs (8 atoms, 5×5×5 k-mesh): from 15 s (bands at 67 k-points) to 3.6 min (bands at 2,822 k-points) on 16 vCPUs, summing to 18 min.", "BoltzTraP2, band interpolation and Boltzmann transport, 5 runs (8 atoms, 4 bands): from 2 s (67 irreducible k-points) to 51 s (2,795 irreducible k-points) on 4 vCPUs, summing to 64 s.", "BoltzTraP2, band interpolation and Boltzmann transport (8 atoms, 4 bands, 8,466 irreducible k-points): 3.9 min on 32 vCPUs (AMD EPYC).", "Together these used 6.9 vCPU-hours."]}}